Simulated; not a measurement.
{"formula": "(NO)(IF5)(NO3)", "space_group": "P-1", "property": "relaxed structure and formation energy", "method": {"name": "r²SCAN+rVV10", "program": "dft", "known_error": "On crystals of molecules or chains in our tests, it missed measured formation enthalpies by 0.07 eV per atom and volumes by 3% on average; but in 131 F-rich crystals, r²SCAN+rVV10, mostly without a U, made every volume smaller than the measured one, by 6% on average. Its competing phases and elements may have used any of our builds. Put on one zero, their energies agreed within 0.13 meV per atom in nine of ten, but about one magnetic run in fifty ended in another state."}, "notes": ["A learned potential took the relaxation's first steps, and DFT finished it. No distortion of lower symmetry was looked for, except any that an order of spins or orbitals brings, so the crystal may be unstable against one.", "The values with spin–orbit coupling rest on a further run, with no atom moved. All the others leave it out.", "The hull is built from a list of measured and predicted phases of these elements, in the same method. Most of those were relaxed by a learned potential and then loosely by DFT, which in a few left the potential's cell as it was.", "The cohesive energy is relative to free atoms, and not to free molecules.", "A label such as N1 counts that element's sites, in the structure's order.", "Our list of phases has no other structure of this formula, so none was compared."], "caution": "Some of these results are doubtful; see the notes after them.", "structure": {"cell": {"a": 4.683, "b": 7.639, "c": 9.521, "alpha": 110.79, "beta": 97.34, "gamma": 89.83}, "sites": [["N", "2i", 0.0857, 0.3718, 0.3195], ["N", "2i", 0.3919, 0.7167, 0.5196], ["I", "2i", 0.4617, 0.821, 0.2081], ["O", "2i", 0.0366, 0.3312, 0.1973], ["O", "2i", 0.1971, 0.6745, 0.4066], ["O", "2i", 0.3826, 0.6434, 0.6175], ["O", "2i", 0.4099, 0.1693, 0.4683], ["F", "2i", 0.1573, 0.6505, 0.088], ["F", "2i", 0.1712, 0.0386, 0.7276], ["F", "2i", 0.3085, 1.0028, 0.1264], ["F", "2i", 0.343, 0.3924, 0.7776], ["F", "2i", 0.3944, 0.2573, 0.9745]], "relaxed_in": "r²SCAN+rVV10", "before_relaxation": {"source": "a calculated one from the Materials Project", "space_group": "P-1", "cell": {"a": 4.994, "b": 8.05, "c": 9.958, "alpha": 110.38, "beta": 97.76, "gamma": 90.45}, "sites": [["N", "2i", 0.0772, 0.3883, 0.3328], ["N", "2i", 0.3818, 0.7115, 0.5137], ["I", "2i", 0.4668, 0.8173, 0.1993], ["O", "2i", 0.0311, 0.3385, 0.2117], ["O", "2i", 0.2071, 0.6598, 0.3965], ["O", "2i", 0.3656, 0.6457, 0.6104], ["O", "2i", 0.4369, 0.174, 0.4734], ["F", "2i", 0.1753, 0.6532, 0.0812], ["F", "2i", 0.1919, 0.0405, 0.7316], ["F", "2i", 0.3104, 0.9947, 0.128], ["F", "2i", 0.3416, 0.3831, 0.784], ["F", "2i", 0.3947, 0.2489, 0.9754]]}}, "values": {"formation_energy_eV_per_atom": -0.954, "energy_above_hull_meV_per_atom": 27, "cohesive_energy_eV_per_atom": 3.19, "band_gap_eV": 2.0, "gap_is_direct": false, "least_direct_gap_eV": 2.03, "density_g_per_cm3": 3.3, "volume_Å3_per_atom": 13.15, "magnetic_order": "none", "formation_energy_with_spin_orbit_eV_per_atom": -0.947, "band_gap_with_spin_orbit_eV": 1.99, "least_direct_gap_with_spin_orbit_eV": 2.02, "dimensions_of_bonding": 0, "is_polar": false, "nearest_neighbours_Å": {"N–O": 1.09, "I–F": 1.84}, "neighbours": {"N1": "1 O at 1.09 Å", "N2": "3 O (1 at 1.24, 1 at 1.25 and 1 at 1.26 Å)", "I": "5 F at 1.84 to 1.94 Å", "O1": "1 N at 1.09 Å", "O2, O3 and O4": "1 N at 1.24 to 1.26 Å", "F1, F2, F3, F4 and F5": "1 I at 1.84 to 1.94 Å"}, "lowest_mixture_of_other_formulas": [{"formula": "IF5", "space_group": "C2/c", "share_of_atoms": 0.5, "formation_energy_eV_per_atom": -1.729, "structure_is_from": "the Materials Project"}, {"formula": "N2O4", "space_group": "Im-3", "share_of_atoms": 0.5, "formation_energy_eV_per_atom": -0.233, "structure_is_from": "the Materials Project"}], "energy_above_that_mixture_meV_per_atom": 27}, "notes_on_the_results": {"notes": ["The strongest bonds, judged by their lengths, form separate IF₅, NO₃ and NO groups, and the shortest contact between those is N–O at 2.20 Å.", "The formation energy is relative to N₂ molecules, solid I₂, O₂ molecules and F₂ molecules.", "No moments survive from a start with parallel spins.", "The band gap is indirect, from the zone-boundary point k = (0.5, 0, −0.5) to the zone-boundary point k = (0.5, −0.5, 0). The least direct gap lies at the zone-boundary point k = (0.5, 0, −0.5). Here k is in the reciprocal axes of the conventional cell.", "In our tests on crystals of molecules, so narrow a gap in r²SCAN+rVV10 was typically 25 to 40% narrower than HSE06's, which may itself be too narrow."]}, "run_times": {"relaxation_and_ground_state": ["The learned potential PET-MAD, first guess at the structure, which DFT may not use (24 atoms): 17 s on 4 vCPUs (AMD EPYC).", "r²SCAN+rVV10 single point (24 atoms, 30 k-points, spin-polarised): 8 s on 16 vCPUs (AMD EPYC).", "r²SCAN+rVV10 single point (24 atoms, 24 k-points): 16 s on 4 vCPUs (AMD EPYC).", "r²SCAN+rVV10 relaxation, 2 runs (24 atoms): 29 s (140 k-points, 2 steps) and 31 s (30 k-points, 17 steps) on 16 vCPUs (AMD EPYC).", "r²SCAN+rVV10 single point with band energies, 2 runs (24 atoms, 30 k-points): 8 s (bands at 29 k-points) and 11 s (bands at 129 k-points) on 16 vCPUs (AMD EPYC).", "r²SCAN+rVV10+SOC single point with band energies (24 atoms, 24 k-points, bands at 12 k-points): 16 s on 16 vCPUs (AMD EPYC).", "Together these used 30 vCPU-minutes."]}}